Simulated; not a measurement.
{"formula": "GaS", "space_group": "P6_3/mmc", "property": "sound speeds, the Debye temperature, and rough estimates of the thermal conductivity", "method": {"name": "Christoffel's equation for sound, starting from the crystal as relaxed in rev-vdW-DF2", "program": "VASP 6.6.1", "run_in": "rev-vdW-DF2", "by_quantity": ["Debye temperature, longitudinal speed of sound, transverse speed of sound: rev-vdW-DF2, from the elastic constants"], "in_general": "The elastic constants, from strained cells in the ground state's own method, give the speeds and the Debye temperature. Cahill's model gives the conductivity of a glass, and Slack's formula a rough one for the crystal, with no scattering calculated and the anharmonicity guessed from Poisson's ratio. In our test on 51 measured crystals, with r²SCAN's elastic constants, Slack's was typically off by a factor of 2.6, either way. The ground state's own program gives the stresses. Our own scripts fit the elastic constants to them, and apply the published formulas."}, "values": {"longitudinal_sound_speed_of_a_polycrystal_in_km/s": 4.01, "shear_sound_speed_of_a_polycrystal_in_km/s": 2.36, "Debye_mean_of_the_sound_speeds_in_km/s": 2.41, "highest_sound_speed_in_any_direction_in_km/s": 5.34, "lowest_sound_speed_in_any_direction_in_km/s": 1.62, "acoustic_impedance_of_a_polycrystal_in_MRayl": 15.4, "Debye_temperature_from_the_elastic_constants_in_K": 256, "least_lattice_thermal_conductivity_at_300_K_by_Cahill's_model_in_W/(m_K)": 0.59, "lattice_thermal_conductivity_at_300_K_by_Slack's_formula_in_W/(m_K)": 3.1}, "structure": {"cell": {"a": 3.611, "c": 15.579}, "sites": [["Ga", "4f", "1/3", "2/3", 0.1711], ["S", "4f", "1/3", "2/3", 0.6011]], "relaxed_in": "rev-vdW-DF2", "starting_structure": "a measured one from the Crystallography Open Database"}, "notes_on_the_results": {"notes": ["Sound, from the elastic constants by VASP's rev-vdW-DF2: in a polycrystal 4.01 km/s lengthwise and 2.36 in shear, from a bulk modulus of 33.4 GPa, a shear modulus of 21.4 GPa and a density of 3.84 g/cm³. Its acoustic impedance is 15.4 MRayl.", "The three waves' speeds in km/s are 5.34, 3.25 and 1.62 along a; 3.05, 1.62 and 1.62 along c. Over all directions they range from 1.62 to 5.34.", "Debye temperature: 256 K, from a mean speed of 2.41 km/s, which is over the single crystal's directions and weights the slowest waves most.", "Cahill's model gives 0.59 W/(m K) at 300 K for the conductivity that its lattice would have as a glass, which is roughly the least that it could have.", "Slack's formula gives 3.1 W/(m K) at 300 K, for 8 atoms in the primitive cell and a Grüneisen parameter of 1.44, which is only guessed from Poisson's ratio, 0.24. No scattering of phonons was calculated."]}, "run_times": {"this_calculation": ["The learned potential PET-OMat, finite-difference Hessian to precondition DFT's relaxation, 5 runs (8 atoms): 9 to 13 s each on 4 vCPUs (AMD EPYC), summing to 61 s.", "VASP, rev-vdW-DF2 relaxation in a fixed cell for the elastic constants, 5 runs (8 atoms, 128 k-points): from 36 s (1 step) to 3.2 min (4 steps) on 16 vCPUs, summing to 9.4 min.", "Together these used 2.6 vCPU-hours."]}}